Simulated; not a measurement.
{"material": "amorphous Ti₅₀Nb₃₂La₁₈ oxide", "nominal_atomic_percent": {"La": 5.86, "Nb": 10.42, "O": 67.43, "Ti": 16.29}, "how_its_cells_were_made": "The learned potential PET-MAD-S 1.6 cooled 6 melts of about 98 atoms (starting temperature 3200 to 3900 K) at 71 to 260 K/ps, with its pressure corrected to DFT's, to 45% of their starting temperature, and then to 300 K in a few ps. VASP, in r²SCAN+rVV10 without spin, then relaxed each glass's atoms and volume at 0 K. Springs kept the hot anions from pairing. So fast a quench leaves more disorder than a real glass has, and the composition may really crystallise or unmix.", "cells": 6, "density": {"method": "The volume that VASP's r²SCAN+rVV10 gave after the learned potential's quench.", "known_error": "It was 4% from the measured density (root mean square) in 45 oxide glasses and dense films.", "g_per_cm3": 4.63}, "thermal_conductivity": {"method": "Calculated by the harmonic theory of Allen and Feldman, in r²SCAN+rVV10 without spin, by our plane-wave PAW DFT code. That relaxed each cell's atoms again at its volume, to 0.003 eV/Å, and found its force constants by perturbation theory, at 500 eV and Γ. They were interpolated to 4×4×4 wavevectors, with the long-ranged forces of the Born charges. A mode's diffusivity sums its couplings to the others by the heat flux, and we gave that sum's delta function a Gaussian's standard deviation of 1.1 to 1.2 meV, which is four spacings of the lower half of the modes. The modes have Bose–Einstein statistics, and the structure is frozen at every temperature. Anharmonicity, the long free paths of sound waves, any electrons' heat and a film's interfaces are left out.", "known_error": "It usually reads low, and it failed its check on films. For about 55 bulk oxide glasses at room temperature, it gave a median 0.8 of the measured value, and 0.65 to 1.1 for eight in ten. About a quarter of those were measured as diffusivities, which we multiplied by our own heat capacities. For 19 oxide and nitride films the median was 0.8 too, but that range was 0.5 to 1.6, and it predicted the changes between one laboratory's films no better than assuming none. In–Zn and In–Ga–Zn oxides read 0.45 to 0.75, and no oxide of Hf or Zr could be checked. Other temperatures are nearly unchecked, and the cold values can be much lower still, as Si₃N₄'s was at 100 K.", "numerical_tests": "In tests on three to fourteen oxide cells each, other k-points, a higher cutoff or HSE06 moved the value at 300 K by under 2%. Twice the atoms moved Al₂O₃'s by 2%, and SiO₂'s by −1 ± 8%. VASP's force constants, with our own sum, agreed within 3% in two cells.", "cautions": ["Some of these results are doubtful; see the notes after them."], "at_300_k_w_per_m_k": 0.889, "its_standard_error_over_the_cells": 0.03, "by_cell_at_300_k_w_per_m_k": {"1": 0.985, "2": 0.781, "3": 0.883, "4": 0.875, "5": 0.934, "6": 0.873}, "thermal_diffusivity_at_300_k_mm2_per_s": 0.376, "by_temperature_w_per_m_k": {"100 K": 0.431, "150 K": 0.606, "200 K": 0.732, "250 K": 0.823, "300 K": 0.889, "400 K": 0.972, "500 K": 1.02, "600 K": 1.05}, "notes_on_the_results": {"cautions": ["In cells 1 and 3, some interpolated modes away from Γ are imaginary, and are left out."]}}, "minimum_thermal_conductivity": {"method": "Cahill and Pohl's formula, for comparison, with the speeds of sound from Voigt's averages of VASP's r²SCAN+rVV10 elastic constants. For those a learned potential proposed how the ions follow a strain.", "known_error": "For about 75 oxides and nitrides, the value at 300 K was a median 1.0 times the measured one, and 0.7 to 1.6 for eight in ten. Such cells' Young's moduli average about a fifth under the measured ones, so the speeds are probably a tenth low.", "longitudinal_and_transverse_speeds_km_per_s": [5.31, 2.72], "at_300_k_w_per_m_k": 0.96, "at_high_temperature_w_per_m_k": 1.1}, "thermodynamics": {"method": "Our harmonic sums over the same r²SCAN+rVV10 modes of our DFT code, at constant volume.", "known_error": "They weren't checked against measurements. They leave out anharmonicity, expansion, the glass transition and the configurational entropy.", "heat_capacity_j_per_g_k": {"100 K": 0.206, "150 K": 0.315, "200 K": 0.399, "250 K": 0.463, "300 K": 0.509, "400 K": 0.57, "500 K": 0.605, "600 K": 0.627}, "vibrational_entropy_at_300_k_j_per_k_and_mole_of_atoms": 19.3, "zero_point_energy_mev_per_atom": 70.6}, "vibrations": {"method": "Our sums over the same harmonic r²SCAN+rVV10 modes and Allen–Feldman diffusivities of our DFT code, with the cells pooled. A participation ratio is 1 where all atoms share a mode's energy equally.", "known_error": "They weren't checked against measurements. In four cells of various glasses, VASP's wavenumbers agreed within about 5 cm⁻¹ (root mean square). So small a cell describes the lowest band poorly, and overstates a localised mode's participation ratio.", "columns": ["per cent of the modes", "their mean diffusivity in mm²/s", "per cent of the conductivity at 300 K", "their mean participation ratio at Γ", "per cent of the infrared intensity at Γ, by the Born charges of every cell"], "by_wavenumber_per_cm": {"0 to 50": [1.9, 0.894, 6.0, 0.17, 0.2], "50 to 100": [6.6, 0.537, 12.5, 0.23, 0.9], "100 to 150": [8.4, 0.442, 12.9, 0.34, 1.9], "150 to 200": [8.8, 0.408, 12.1, 0.43, 4.0], "200 to 250": [9.0, 0.378, 11.0, 0.46, 6.3], "250 to 300": [8.5, 0.364, 9.6, 0.45, 7.7], "300 to 350": [8.1, 0.339, 8.1, 0.43, 8.9], "350 to 400": [7.5, 0.315, 6.5, 0.4, 8.8], "400 to 450": [6.8, 0.282, 4.9, 0.36, 8.8], "450 to 500": [5.9, 0.266, 3.7, 0.34, 9.0], "500 to 550": [5.3, 0.252, 2.9, 0.31, 9.1], "550 to 600": [4.4, 0.283, 2.4, 0.28, 9.0], "600 to 650": [4.4, 0.299, 2.3, 0.27, 9.0], "650 to 700": [3.7, 0.292, 1.7, 0.26, 6.2], "700 to 750": [2.1, 0.324, 1.0, 0.28, 3.2], "750 to 800": [2.4, 0.308, 0.9, 0.26, 2.5], "800 to 850": [2.9, 0.267, 0.9, 0.21, 2.1], "850 to 900": [2.4, 0.239, 0.6, 0.14, 1.6], "900 to 950": [1.0, 0.122, 0.1, 0.08, 0.7], "950 to 1000": [0.1, 0.089, 0.0, 0.06, 0.1]}}, "dielectric_response": {"method": "Perturbation theory in r²SCAN+rVV10 by our DFT code, on a shifted 2×2×2 mesh, with the ions' part from the harmonic modes at Γ. One soft mode can dominate that part in a cell, so these are medians over every cell.", "known_error": "These weren't themselves checked against measurements. In 356 oxide cells both constants were a median 2% above those of a method in VASP, whose static constant erred by about 25% against measured oxides. That one was 1.6 to 1.8 times too high for five of nine films with much La or Zr, and only 0.4 to 0.6 of the four highest measured constants, those of Nb₂O₅, SrTa₂O₆, LaLuO₃ and a bismuth borate.", "electronic_dielectric_constant": 4.82, "static_dielectric_constant": 25.5, "mean_born_charges_e": {"La": 4.53, "Nb": 6.05, "O": -2.55, "Ti": 5.02}}, "notes_on_the_results": {"remarks": ["1 of the 6 melts showed Bragg peaks at first, and ended amorphous only when cooled again, faster."]}, "run_times": ["r²SCAN+rVV10 relaxation, perturbation theory with a field and Allen–Feldman sums in our DFT code, 6 runs (98 to 99 atoms): 484 to 677 s each on 16 vCPUs (AMD EPYC)."]}